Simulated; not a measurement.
{"formula": "LaZnInSe3", "space_group": "Cmcm", "property": "Bader charges", "method": {"name": "r²SCAN+rVV10, with Bader's analysis of the density", "program": "our DFT code", "known_error": "In our tests on over 100 crystals, our DFT code's and VASP's mean charges of an element differed by 0.01 e in the median, and by about 0.3 e at most, in perchlorates, where our DFT code's match a calculation with all the electrons."}, "notes": ["A Bader charge is not an oxidation state: in a salt it's usually smaller, and in an alloy it also counts how the atoms share the space.", "Our own script averages the atoms' charges, and gives any maximum of the density on a bond between two like atoms of a non-metal or metalloid to those atoms.", "The remaining notes are on the crystal's structure and ground state.", "The gap in r²SCAN+rVV10 is typically 20 to 30% too narrow, by our tests."], "values": {"mean_charges_e": {"La": 1.83, "Zn": 0.69, "In": 0.67, "Se": -1.06}, "mean_basin_volumes_Å3": {"La": 21.7, "Zn": 14.4, "In": 29.6, "Se": 34.8}}, "structure": {"cell": {"a": 4.231, "b": 14.084, "c": 11.422}, "sites": [["La", "4a", 0, 0, 0], ["Zn", "4c", 0, 0.4627, 0.25], ["In", "4c", 0, 0.7517, 0.25], ["Se", "4c", 0, 0.0672, 0.25], ["Se", "8f", 0, 0.363, 0.0755]], "relaxed_in": "r²SCAN+rVV10", "starting_structure": "a calculated one from the Open Quantum Materials Database"}, "ground_state": {"method": "r²SCAN+rVV10", "program": "our DFT code", "energy_above_hull_meV_per_atom": 115, "magnetic_order": "none"}, "run_times": {"this_property": ["Our DFT code, r²SCAN+rVV10 single point with Bader charges (12 atoms, 108 k-points): 40 s on 4 vCPUs (AMD EPYC)."]}}